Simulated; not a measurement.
{"formula": "NaZnPO4", "space_group": "I-4", "property": "relaxed structure and formation energy", "method": {"name": "r²SCAN", "program": "dft", "known_error": "On oxides and halides in our tests, it missed measured formation enthalpies by 0.07 eV per atom and volumes by 1% on average. Its competing phases and elements may have used any of our builds. Put on one zero, their energies agreed within 0.13 meV per atom in nine of ten, but about one magnetic run in fifty ended in another state."}, "notes": ["A learned potential took the relaxation's first steps, and DFT finished it. No distortion of lower symmetry was looked for, except any that an order of spins or orbitals brings, so the crystal may be unstable against one.", "The hull is built from a list of measured and predicted phases of these elements, in the same method. Most of those were relaxed by a learned potential and then loosely by DFT, which in a few left the potential's cell as it was.", "The formation energy is relative to bcc Na, hcp Zn, black P (measured enthalpies usually start from red P or else from white P, which lies higher) and O₂ molecules.", "The gap in r²SCAN is typically 20 to 30% too narrow, by our tests."], "structure": {"cell": {"a": 5.091, "c": 7.42}, "sites": [["Na", "2a", 0, 0, 0], ["Zn", "2b", 0, 0, 0.5], ["P", "2c", 0, 0.5, 0.25], ["O", "8g", 0.1456, 0.2951, 0.3659]], "relaxed_in": "r²SCAN", "before_relaxation": {"source": "a calculated one from the Open Quantum Materials Database", "space_group": "I-4", "cell": {"a": 5.077, "c": 7.433}, "sites": [["Na", "2a", 0, 0, 0], ["Zn", "2b", 0, 0, 0.5], ["P", "2c", 0, 0.5, 0.25], ["O", "8g", 0.1513, 0.2951, 0.3649]]}}, "values": {"formation_energy_eV_per_atom": -2.268, "energy_above_hull_meV_per_atom": 9, "cohesive_energy_eV_per_atom": 4.74, "band_gap_eV": 4.69, "gap_is_direct": false, "least_direct_gap_eV": 5.31, "density_g_per_cm3": 3.17, "volume_Å3_per_atom": 13.74, "magnetic_order": "none", "dimensions_of_bonding": 3, "is_polar": false, "nearest_neighbours_Å": {"P–O": 1.54, "Zn–O": 1.95, "Na–O": 2.31}, "neighbours": {"Na": "4 O at 2.31 Å [NaO₄, with angles of 101 and 129°]", "Zn": "4 O at 1.95 Å [ZnO₄ tetrahedron, angles 105 to 119°]", "P": "4 O at 1.54 Å", "O": "1 P at 1.54 Å, 1 Zn at 1.95 Å (P–O–Zn 129°) and 1 Na at 2.31 Å"}, "shortest_distances_of_other_pairs_Å": {"Na–Zn": 3.6}, "lowest_mixture_of_other_formulas": [{"formula": "Na2Zn5(PO4)4", "space_group": "Pbcn", "share_of_atoms": 0.643, "formation_energy_eV_per_atom": -2.209, "structure_is_from": "the Materials Project"}, {"formula": "Na4Zn(PO4)2", "space_group": "P2_1/c", "share_of_atoms": 0.357, "formation_energy_eV_per_atom": -2.33, "structure_is_from": "OQMD"}], "energy_above_that_mixture_meV_per_atom": -16}, "measured": ["Measured on NaZnPO4 (P21/c): volume 12.75 Å³/atom (diffraction)."], "notes_on_the_results": {"notes": ["Through its 4 O, Na shares corners with 4 Zn and 4 P. Through its 4 O, Zn shares corners with 4 Na and 4 P. Through its 4 O, P shares corners with 4 Na and 4 Zn.", "The crystal lies 9 meV per atom above another structure of this formula, in space group P2_1/c. That structure has a formation energy of −2.277 eV per atom and 12.7 Å³ per atom, and is listed with 84 atoms in its primitive cell. On its own mesh of k-points, that structure's gap is 4.7 eV in r²SCAN.", "No moments survive from a start with parallel spins.", "The band gap is indirect, from the zone-boundary point k = (0.5, 0.5, 0) to Γ. The least direct gap lies at Γ. Here k is in the reciprocal axes of the conventional cell."]}, "run_times": {"relaxation_and_ground_state": ["The learned potential PET-MAD, first guess at the structure, which DFT may not use (7 atoms): 11 s on 4 vCPUs (AMD EPYC).", "r²SCAN single point, 2 runs (7 atoms): 8 s (432 k-points) and 9 s (5×5×5 k-mesh, spin-polarised) on 4 vCPUs.", "r²SCAN relaxation (7 atoms, 5×5×5 k-mesh, 5 steps): 11 s on 4 vCPUs (Intel Xeon).", "r²SCAN single point with band energies, 2 runs (7 atoms, 5×5×5 k-mesh): 9 s (bands at 16 k-points) and 16 s (bands at 78 k-points) on 4 vCPUs (Intel Xeon).", "Together these used 4.3 vCPU-minutes."]}}